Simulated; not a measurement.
{"formula": "CoSe2", "space_group": "Pa-3", "property": "sound speeds, the Debye temperature, and rough estimates of the thermal conductivity", "method": {"name": "Christoffel's equation for sound, starting from the crystal as relaxed in RPBE", "program": "dft", "run_in": "RPBE", "by_quantity": ["Debye temperature, longitudinal speed of sound, transverse speed of sound: RPBE, from the elastic constants"], "in_general": "The elastic constants, from strained cells in the ground state's own method, give the speeds and the Debye temperature. Cahill's model gives the conductivity of a glass, and Slack's formula a rough one for the crystal, with no scattering calculated and the anharmonicity guessed from Poisson's ratio. In our test on 51 measured crystals, with r²SCAN's elastic constants, Slack's was typically off by a factor of 2.6, either way. The ground state's own program gives the stresses. Our own scripts fit the elastic constants to them, and apply the published formulas.", "caveats": ["The ground state's runs didn't search the filling of the open d or f shell, so a state of lower energy, perhaps with a gap, may have been missed."]}, "structure": {"cell": {"a": 5.914}, "sites": [["Co", "4a", 0, 0, 0], ["Se", "8c", 0.3765, 0.3765, 0.3765]], "relaxed_in": "RPBE", "starting_structure": "a measured one from the Crystallography Open Database"}, "values": {"longitudinal_sound_speed_of_a_polycrystal_in_km/s": 4.79, "shear_sound_speed_of_a_polycrystal_in_km/s": 2.83, "Debye_mean_of_the_sound_speeds_in_km/s": 3.13, "highest_sound_speed_in_any_direction_in_km/s": 4.87, "lowest_sound_speed_in_any_direction_in_km/s": 2.76, "acoustic_impedance_of_a_polycrystal_in_MRayl": 33.3, "Debye_temperature_from_the_elastic_constants_in_K": 361, "least_lattice_thermal_conductivity_at_300_K_by_Cahill's_model_in_W/(m_K)": 0.8, "lattice_thermal_conductivity_at_300_K_by_Slack's_formula_in_W/(m_K)": null}, "notes_on_the_results": {"notes": ["Sound, from the elastic constants by the DFT code's RPBE: in a polycrystal 4.79 km/s lengthwise and 2.83 in shear, from a bulk modulus of 85.2 GPa, a shear modulus of 55.7 GPa and a density of 6.96 g/cm³. Its acoustic impedance is 33.3 MRayl.", "The three waves' speeds in km/s are 4.87, 2.76 and 2.76 along a. Over all directions they range from 2.76 to 4.87.", "Debye temperature: 361 K, from a mean speed of 3.13 km/s, which is over the single crystal's directions and weights the slowest waves most.", "Cahill's model gives 0.80 W/(m K) at 300 K for the conductivity that its lattice would have as a glass, which is roughly the least that it could have.", "In RPBE it is a metal, whose electrons carry and scatter heat, so Slack's estimate is left out."]}, "run_times": {"this_calculation": ["RPBE relaxation in a fixed cell for the elastic constants, 3 runs (12 atoms, 12×12×12 k-mesh, spin-polarised): from 30 s (1 step) to 5.5 min (4 steps) on 16 vCPUs (AMD EPYC), summing to 11 min."]}}